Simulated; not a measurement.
{"material": "amorphous Ga₀.₉Si₀.₁O₁.₁₃N₀.₂₈ on GaN", "family": "amorphous insulators on GaN and silicon carbide", "design": {"channel": "GaN", "host": "Ga", "guest": "Si", "share": 0.1, "nitrogen": 0.2}, "what": "one periodic stack of amorphous Ga₀.₉Si₀.₁O₁.₁₃N₀.₂₈ and GaN(0001), with two interfaces", "formula": "Ga172H18N138O72Si6", "method": "Quenched from the melt with the learned potential PET-MAD, and partly relaxed in r²SCAN with the channel's inner planes held. The barriers use this stack's line-up, HSE06 edges for the channel, and dielectric-dependent PBE0 edges for the vibrating glass. The channel is two mirrored halves, whose backs are capped with hydrogen and face each other across a gap.", "check_against_measurements": {"summary": "Barriers for holes were compared with 18 photoemission values from three groups, mostly of simple oxides on GaN. A change of insulator within one group's values was 0.63 eV off, against 1.03 eV for predicting no change, but among the metal oxides alone it was hardly better than predicting no change. Barriers for electrons failed the same check (1.6 eV off, no better than no change), and oxynitrides, the interface's own dipole and the other properties are unchecked.", "properties": {"barrier for holes": {"bar": "missed, with an error in a change of 0.63 eV, where 0.5 was allowed and predicting no change gives 1.03", "least_change_taken_as_resolved": "0.65 eV"}}, "failed": {"barrier for electrons": "an error in a change of 1.63 eV, against a bar of 0.50 and 1.60 for predicting no change"}}, "caveats": ["By our own rule, a cell is partly crystallised if its cations' strongest Bragg peak is over half a perfect crystal's. Glassy ones have 0.15 to 0.4 of it, and some lie between.", "The hybrid's gaps of these glasses can miss those of real films by about 2 eV either way. Silica's is 9.9 eV against a measured 8.9 (Afanas'ev and Stesmans, 2000), and MgO's barriers on GaN are 2.3 eV for holes and 0.1 for electrons, against a measured 1.2 and 2.8 (Supardan and colleagues, 2019)."], "caution": "Some of these results are doubtful; see the notes after them.", "against_photoemission": "This very pair wasn't compared. In the check's Ga₂O₃ on GaN, the insulator's conduction edge over the channel's valence edge is 0.38 eV below one group's measured value, and the barrier for holes is within 0.1 eV of one group's measured value. Nitrogen moves the valence edge, and this design may miss by another amount.", "quench_ps": 13.8, "partly_crystallised": false, "strongest_bragg_peak_of_the_cations": 0.253, "barriers_ev": {"electrons": 0.223, "holes": 0.584}, "r2scan_gap_at_one_k_point_ev": 1.882, "largest_force_left_ev_angstrom": 0.072, "structure_from_learned_potential": {"lattice_angstrom": [[9.567, 5.524, 0.0], [-9.567, 5.524, 0.0], [0.0, 0.0, 48.599]], "sites_fractional": [["Ga", 0.0087, 0.506, 0.5776], ["Ga", 0.1714, 0.8372, 0.5765], ["Ga", 0.0055, 0.0008, 0.578], ["Ga", 0.1684, 0.3412, 0.5748], ["Ga", 0.3416, 0.6744, 0.576], ["Ga", 0.3425, 0.1722, 0.5752], ["Ga", 0.4963, 0.5012, 0.5794], ["Ga", 0.6764, 0.8418, 0.5802], ["Ga", 0.5056, 0.0055, 0.577], ["Ga", 0.6718, 0.3347, 0.5754], ["Ga", 0.8379, 0.6667, 0.5774], ["Ga", 0.8427, 0.1761, 0.5768], ["N", 0.1734, 0.6715, 0.5638], ["N", 0.3391, 0.0036, 0.563], ["N", 0.1706, 0.17, 0.5653], ["N", 0.3392, 0.5076, 0.563], ["N", 0.5113, 0.8403, 0.5648], ["N", 0.507, 0.3415, 0.5635], ["N", 0.6687, 0.6696, 0.5668], ["N", 0.8406, 0.0041, 0.565], ["N", 0.6709, 0.1682, 0.5634], ["N", 0.8401, 0.5032, 0.5643], ["N", 0.002, 0.8349, 0.5639], ["N", 0.005, 0.3424, 0.5622], ["Ga", 0.1672, 0.6668, 0.5238], ["Ga", 0.3342, 1.0, 0.5234], ["Ga", 0.1666, 0.1665, 0.5241], ["Ga", 0.335, 0.5014, 0.5235], ["Ga", 0.5022, 0.8345, 0.5243], ["Ga", 0.5012, 0.3352, 0.5237], ["Ga", 0.6663, 0.667, 0.5252], ["Ga", 0.8338, 0.0, 0.5245], ["Ga", 0.667, 0.1664, 0.5236], ["Ga", 0.8348, 0.5007, 0.5239], ["Ga", 0.0001, 0.8335, 0.5239], ["Ga", 0.0001, 0.3347, 0.5231], ["N", 0.0, 0.5, 0.5107], ["N", 0.1667, 0.8333, 0.5107], ["N", 0.0, 0.0, 0.5107], ["N", 0.1667, 0.3333, 0.5107], ["N", 0.3333, 0.6667, 0.5107], ["N", 0.3333, 0.1667, 0.5107], ["N", 0.5, 0.5, 0.5107], ["N", 0.6667, 0.8333, 0.5107], ["N", 0.5, 0.0, 0.5107], ["N", 0.6667, 0.3333, 0.5107], ["N", 0.8333, 0.6667, 0.5107], ["N", 0.8333, 0.1667, 0.5107], ["Ga", 0.0, 0.5, 0.4704], ["Ga", 0.1667, 0.8333, 0.4704], ["Ga", 0.0, 0.0, 0.4704], ["Ga", 0.1667, 0.3333, 0.4704], ["Ga", 0.3333, 0.6667, 0.4704], ["Ga", 0.3333, 0.1667, 0.4704], ["Ga", 0.5, 0.5, 0.4704], ["Ga", 0.6667, 0.8333, 0.4704], ["Ga", 0.5, 0.0, 0.4704], ["Ga", 0.6667, 0.3333, 0.4704], ["Ga", 0.8333, 0.6667, 0.4704], ["Ga", 0.8333, 0.1667, 0.4704], ["N", 0.1667, 0.6667, 0.4573], ["N", 0.3333, 1.0, 0.4573], ["N", 0.1667, 0.1667, 0.4573], ["N", 0.3333, 0.5, 0.4573], ["N", 0.5, 0.8333, 0.4573], ["N", 0.5, 0.3333, 0.4573], ["N", 0.6667, 0.6667, 0.4573], ["N", 0.8333, 1.0, 0.4573], ["N", 0.6667, 0.1667, 0.4573], ["N", 0.8333, 0.5, 0.4573], ["N", 0.0, 0.8333, 0.4573], ["N", 1.0, 0.3333, 0.4573], ["Ga", 0.1667, 0.6667, 0.417], ["Ga", 0.3333, 1.0, 0.417], ["Ga", 0.1667, 0.1667, 0.417], ["Ga", 0.3333, 0.5, 0.417], ["Ga", 0.5, 0.8333, 0.417], ["Ga", 0.5, 0.3333, 0.417], ["Ga", 0.6667, 0.6667, 0.417], ["Ga", 0.8333, 1.0, 0.417], ["Ga", 0.6667, 0.1667, 0.417], ["Ga", 0.8333, 0.5, 0.417], ["Ga", 0.0, 0.8333, 0.417], ["Ga", 1.0, 0.3333, 0.417], ["N", 0.0, 0.5, 0.4038], ["N", 0.1667, 0.8333, 0.4038], ["N", 0.0, 0.0, 0.4038], ["N", 0.1667, 0.3333, 0.4038], ["N", 0.3333, 0.6667, 0.4038], ["N", 0.3333, 0.1667, 0.4038], ["N", 0.5, 0.5, 0.4038], ["N", 0.6667, 0.8333, 0.4038], ["N", 0.5, 0.0, 0.4038], ["N", 0.6667, 0.3333, 0.4038], ["N", 0.8333, 0.6667, 0.4038], ["N", 0.8333, 0.1667, 0.4038], ["Ga", 0.0, 0.5, 0.3636], ["Ga", 0.1667, 0.8333, 0.3636], ["Ga", 0.0, 0.0, 0.3636], ["Ga", 0.1667, 0.3333, 0.3636], ["Ga", 0.3333, 0.6667, 0.3636], ["Ga", 0.3333, 0.1667, 0.3636], ["Ga", 0.5, 0.5, 0.3636], ["Ga", 0.6667, 0.8333, 0.3636], ["Ga", 0.5, 0.0, 0.3636], ["Ga", 0.6667, 0.3333, 0.3636], ["Ga", 0.8333, 0.6667, 0.3636], ["Ga", 0.8333, 0.1667, 0.3636], ["N", 0.1667, 0.6667, 0.3504], ["N", 0.3333, 1.0, 0.3504], ["N", 0.1667, 0.1667, 0.3504], ["N", 0.3333, 0.5, 0.3504], ["N", 0.5, 0.8333, 0.3504], ["N", 0.5, 0.3333, 0.3504], ["N", 0.6667, 0.6667, 0.3504], ["N", 0.8333, 1.0, 0.3504], ["N", 0.6667, 0.1667, 0.3504], ["N", 0.8333, 0.5, 0.3504], ["N", 0.0, 0.8333, 0.3504], ["N", 1.0, 0.3333, 0.3504], ["H", 0.3333, 1.0, 0.3294], ["H", 0.1667, 0.1667, 0.3294], ["H", 0.3333, 0.5, 0.3294], ["H", 0.5, 0.8333, 0.3294], ["H", 0.6667, 0.6667, 0.3294], ["H", 0.6667, 0.1667, 0.3294], ["H", 0.8333, 0.5, 0.3294], ["H", 0.0, 0.8333, 0.3294], ["H", 1.0, 0.3333, 0.3294], ["Ga", 0.9927, 0.4911, 0.9995], ["Ga", 0.1662, 0.83, 0.0015], ["Ga", 0.998, 0.9912, 0.9994], ["Ga", 0.1655, 0.3285, 0.0022], ["Ga", 0.3236, 0.6568, 0.9987], ["Ga", 0.3325, 0.1646, 0.001], ["Ga", 0.4995, 0.4968, 0.0018], ["Ga", 0.6682, 0.8292, 0.9997], ["Ga", 0.498, 0.992, 0.9969], ["Ga", 0.6641, 0.3248, 0.9991], ["Ga", 0.8305, 0.6606, 0.0006], ["Ga", 0.8337, 0.1622, 0.002], ["N", 0.1617, 0.6606, 0.0131], ["N", 0.3362, 0.9975, 0.0129], ["N", 0.163, 0.1589, 0.0134], ["N", 0.3314, 0.497, 0.0138], ["N", 0.4957, 0.8251, 0.0111], ["N", 0.5, 0.3292, 0.0133], ["N", 0.6668, 0.6642, 0.0139], ["N", 0.8341, 0.9946, 0.0134], ["N", 0.6623, 0.157, 0.0128], ["N", 0.8275, 0.4933, 0.0133], ["N", 0.9979, 0.8273, 0.0136], ["N", 0.999, 0.3289, 0.0145], ["Ga", 0.1661, 0.6654, 0.0533], ["Ga", 0.3347, 0.9999, 0.0532], ["Ga", 0.1659, 0.1652, 0.0536], ["Ga", 0.3333, 0.5004, 0.0537], ["Ga", 0.4993, 0.8326, 0.0523], ["Ga", 0.5007, 0.3329, 0.0534], ["Ga", 0.6672, 0.6669, 0.0537], ["Ga", 0.8337, 0.9991, 0.0535], ["Ga", 0.6653, 0.1652, 0.053], ["Ga", 0.8326, 0.499, 0.0532], ["Ga", 0.9996, 0.8327, 0.0536], ["Ga", 0.9999, 0.3333, 0.054], ["N", 0.0, 0.5, 0.0666], ["N", 0.1667, 0.8333, 0.0666], ["N", 0.0, 0.0, 0.0666], ["N", 0.1667, 0.3333, 0.0666], ["N", 0.3333, 0.6667, 0.0666], ["N", 0.3333, 0.1667, 0.0666], ["N", 0.5, 0.5, 0.0666], ["N", 0.6667, 0.8333, 0.0666], ["N", 0.5, 0.0, 0.0666], ["N", 0.6667, 0.3333, 0.0666], ["N", 0.8333, 0.6667, 0.0666], ["N", 0.8333, 0.1667, 0.0666], ["Ga", 0.0, 0.5, 0.1069], ["Ga", 0.1667, 0.8333, 0.1069], ["Ga", 0.0, 0.0, 0.1069], ["Ga", 0.1667, 0.3333, 0.1069], ["Ga", 0.3333, 0.6667, 0.1069], ["Ga", 0.3333, 0.1667, 0.1069], ["Ga", 0.5, 0.5, 0.1069], ["Ga", 0.6667, 0.8333, 0.1069], ["Ga", 0.5, 0.0, 0.1069], ["Ga", 0.6667, 0.3333, 0.1069], ["Ga", 0.8333, 0.6667, 0.1069], ["Ga", 0.8333, 0.1667, 0.1069], ["N", 0.1667, 0.6667, 0.1201], ["N", 0.3333, 1.0, 0.1201], ["N", 0.1667, 0.1667, 0.1201], ["N", 0.3333, 0.5, 0.1201], ["N", 0.5, 0.8333, 0.1201], ["N", 0.5, 0.3333, 0.1201], ["N", 0.6667, 0.6667, 0.1201], ["N", 0.8333, 1.0, 0.1201], ["N", 0.6667, 0.1667, 0.1201], ["N", 0.8333, 0.5, 0.1201], ["N", 0.0, 0.8333, 0.1201], ["N", 1.0, 0.3333, 0.1201], ["Ga", 0.1667, 0.6667, 0.1603], ["Ga", 0.3333, 1.0, 0.1603], ["Ga", 0.1667, 0.1667, 0.1603], ["Ga", 0.3333, 0.5, 0.1603], ["Ga", 0.5, 0.8333, 0.1603], ["Ga", 0.5, 0.3333, 0.1603], ["Ga", 0.6667, 0.6667, 0.1603], ["Ga", 0.8333, 1.0, 0.1603], ["Ga", 0.6667, 0.1667, 0.1603], ["Ga", 0.8333, 0.5, 0.1603], ["Ga", 0.0, 0.8333, 0.1603], ["Ga", 1.0, 0.3333, 0.1603], ["N", 0.0, 0.5, 0.1735], ["N", 0.1667, 0.8333, 0.1735], ["N", 0.0, 0.0, 0.1735], ["N", 0.1667, 0.3333, 0.1735], ["N", 0.3333, 0.6667, 0.1735], ["N", 0.3333, 0.1667, 0.1735], ["N", 0.5, 0.5, 0.1735], ["N", 0.6667, 0.8333, 0.1735], ["N", 0.5, 0.0, 0.1735], ["N", 0.6667, 0.3333, 0.1735], ["N", 0.8333, 0.6667, 0.1735], ["N", 0.8333, 0.1667, 0.1735], ["Ga", 0.0, 0.5, 0.2138], ["Ga", 0.1667, 0.8333, 0.2138], ["Ga", 0.0, 0.0, 0.2138], ["Ga", 0.1667, 0.3333, 0.2138], ["Ga", 0.3333, 0.6667, 0.2138], ["Ga", 0.3333, 0.1667, 0.2138], ["Ga", 0.5, 0.5, 0.2138], ["Ga", 0.6667, 0.8333, 0.2138], ["Ga", 0.5, 0.0, 0.2138], ["Ga", 0.6667, 0.3333, 0.2138], ["Ga", 0.8333, 0.6667, 0.2138], ["Ga", 0.8333, 0.1667, 0.2138], ["N", 0.1667, 0.6667, 0.2269], ["N", 0.3333, 1.0, 0.2269], ["N", 0.1667, 0.1667, 0.2269], ["N", 0.3333, 0.5, 0.2269], ["N", 0.5, 0.8333, 0.2269], ["N", 0.5, 0.3333, 0.2269], ["N", 0.6667, 0.6667, 0.2269], ["N", 0.8333, 1.0, 0.2269], ["N", 0.6667, 0.1667, 0.2269], ["N", 0.8333, 0.5, 0.2269], ["N", 0.0, 0.8333, 0.2269], ["N", 1.0, 0.3333, 0.2269], ["H", 0.3333, 1.0, 0.2479], ["H", 0.1667, 0.1667, 0.2479], ["H", 0.3333, 0.5, 0.2479], ["H", 0.5, 0.8333, 0.2479], ["H", 0.6667, 0.6667, 0.2479], ["H", 0.6667, 0.1667, 0.2479], ["H", 0.8333, 0.5, 0.2479], ["H", 0.0, 0.8333, 0.2479], ["H", 1.0, 0.3333, 0.2479], ["Si", 0.8912, 0.7182, 0.6991], ["O", 0.3183, 0.5128, 0.8688], ["N", 0.1711, 0.4114, 0.7516], ["Si", 0.3703, 0.8549, 0.8616], ["O", 0.7502, 0.1419, 0.6596], ["O", 0.671, 0.3304, 0.6136], ["N", 0.455, 0.4583, 0.6177], ["Ga", 0.33, 0.0003, 0.6283], ["O", 0.0431, 0.7625, 0.7121], ["N", 0.8034, 0.0776, 0.8227], ["Ga", 0.5232, 0.3409, 0.6282], ["O", 0.8992, 0.7413, 0.6654], ["O", 0.8291, 0.6639, 0.9619], ["O", 0.9, 0.7133, 0.872], ["Ga", 0.8489, 0.9865, 0.9368], ["Ga", 0.5293, 0.7239, 0.7762], ["Ga", 0.2557, 0.6104, 0.7478], ["N", 0.0206, 0.6697, 0.9215], ["Ga", 0.8028, 0.5054, 0.7477], ["Si", 0.628, 0.2182, 0.7753], ["Ga", 0.423, 0.8987, 0.7657], ["O", 0.8109, 0.7856, 0.8107], ["N", 0.3175, 0.3419, 0.9188], ["O", 0.0287, 0.114, 0.7244], ["Ga", 0.0004, 0.8079, 0.9425], ["Ga", 0.4785, 0.6648, 0.8857], ["O", 0.8461, 0.6672, 0.6161], ["Ga", 0.971, 0.3331, 0.7575], ["Ga", 0.1039, 0.0506, 0.6488], ["Ga", 0.2446, 0.184, 0.8295], ["O", 0.606, 0.2033, 0.7025], ["Si", 0.8044, 0.7648, 0.7779], ["O", 0.3483, 0.6083, 0.7841], ["O", 0.0102, 0.1549, 0.9253], ["O", 0.1969, 0.0117, 0.9206], ["O", 0.8267, 0.8142, 0.7111], ["N", 0.9732, 0.4623, 0.9616], ["O", 0.6655, 0.4942, 0.9235], ["Ga", 0.2248, 0.3313, 0.8844], ["Ga", 0.4748, 0.8026, 0.7056], ["O", 0.1775, 0.8537, 0.6134], ["O", 0.4255, 0.8011, 0.8874], ["Ga", 0.8267, 0.8043, 0.6338], ["O", 0.3762, 0.1705, 0.6126], ["N", 0.8732, 0.2088, 0.6137], ["O", 0.1717, 0.3263, 0.964], ["O", 0.4614, 0.7801, 0.7436], ["Ga", 0.6603, 0.6518, 0.9414], ["N", 0.4938, 0.9879, 0.9554], ["O", 0.8959, 0.6924, 0.7648], ["Ga", 0.5121, 0.8494, 0.6342], ["O", 0.0494, 0.544, 0.8682], ["N", 0.2521, 0.0211, 0.6635], ["Ga", 0.9582, 0.3711, 0.8884], ["O", 0.6891, 0.8357, 0.9615], ["O", 0.7652, 0.254, 0.8609], ["Ga", 0.6534, 0.2317, 0.8893], ["O", 0.0279, 0.5392, 0.6161], ["O", 0.52, 0.3337, 0.6666], ["O", 0.2822, 0.5116, 0.6542], ["N", 0.8362, 0.441, 0.6611], ["O", 0.8507, 0.9257, 0.7669], ["O", 0.2758, 0.6373, 0.7081], ["Ga", 0.0363, 0.0676, 0.7629], ["O", 0.5752, 0.9057, 0.7873], ["N", 0.4598, 0.0865, 0.7628], ["N", 0.7522, 0.5535, 0.7116], ["O", 0.6975, 0.0041, 0.9215], ["O", 0.1102, 0.4446, 0.9169], ["Ga", 0.8077, 0.3032, 0.6356], ["O", 0.9875, 0.9758, 0.6178], ["Ga", 0.2998, 0.0933, 0.7785], ["Ga", 0.1241, 0.5985, 0.9401], ["Ga", 0.0484, 0.7014, 0.8834], ["O", 0.0482, 0.2889, 0.8685], ["O", 0.3221, 0.1587, 0.9627], ["Ga", 0.8189, 0.4654, 0.9392], ["O", 0.3038, 0.0749, 0.8145], ["O", 0.3194, 0.3595, 0.8161], ["O", 0.2398, 0.8804, 0.874], ["Ga", 0.1966, 0.6064, 0.6353], ["Ga", 0.443, 0.1093, 0.7243], ["N", 0.6931, 0.8648, 0.6231], ["Ga", 0.5389, 0.8487, 0.9364], ["Ga", 0.4902, 0.3415, 0.919], ["N", 0.4786, 0.1815, 0.9024], ["O", 0.669, 0.3048, 0.9612], ["O", 0.6328, 0.2119, 0.8077], ["O", 0.4942, 0.0054, 0.8518], ["Ga", 0.8712, 0.9465, 0.8317], ["O", 0.2323, 0.2136, 0.7666], ["O", 0.9534, 0.4814, 0.7483], ["O", 0.8407, 0.1563, 0.9637], ["O", 0.0513, 0.1014, 0.8219], ["Ga", 0.6928, 0.3912, 0.6859], ["Ga", 0.9467, 0.6134, 0.6435], ["Ga", 0.6486, 0.6511, 0.7242], ["O", 0.965, 0.1846, 0.7758], ["O", 0.2918, 0.3565, 0.6987], ["Ga", 0.2147, 0.2781, 0.7318], ["Ga", 0.871, 0.0004, 0.7034], ["Ga", 0.7719, 0.0515, 0.7837], ["O", 0.7464, 0.1839, 0.7621], ["O", 0.3021, 0.733, 0.8385], ["Ga", 0.3389, 0.2207, 0.6803], ["N", 0.5014, 0.6668, 0.9243], ["O", 0.6471, 0.3605, 0.7618], ["Ga", 0.1947, 0.5466, 0.8466], ["Ga", 0.6887, 0.1541, 0.9431], ["O", 0.1407, 0.6973, 0.6602], ["O", 0.6464, 0.6895, 0.874], ["O", 0.1722, 0.8453, 0.9634], ["O", 0.1263, 0.9554, 0.7633], ["Ga", 0.1779, 0.168, 0.9398], ["Ga", 0.9914, 0.2316, 0.8311], ["Si", 0.2938, 0.3993, 0.632], ["O", 0.8745, 0.9352, 0.8683], ["O", 0.2347, 0.249, 0.6492], ["N", 0.8041, 0.3132, 0.9149], ["O", 0.5008, 0.5104, 0.9644], ["Ga", 0.0064, 0.3107, 0.9457], ["O", 0.5251, 0.6558, 0.6992], ["O", 0.4906, 0.9916, 0.616], ["O", 0.1766, 0.3866, 0.6111], ["O", 0.3293, 0.1776, 0.7172], ["O", 0.2266, 0.7565, 0.7618], ["O", 0.3585, 0.7012, 0.6148], ["N", 0.6446, 0.6617, 0.7627], ["O", 0.9319, 0.0232, 0.6657], ["Ga", 0.0842, 0.7851, 0.75], ["O", 0.2496, 0.1849, 0.8679], ["Ga", 0.8281, 0.0604, 0.6366], ["Ga", 0.6622, 0.1156, 0.8352], ["Ga", 0.2957, 0.0659, 0.8869], ["Si", 0.8097, 0.7827, 0.8823], ["Ga", 0.3338, 0.5299, 0.6909], ["Ga", 0.328, 0.0042, 0.947], ["Ga", 0.2398, 0.4138, 0.7907], ["Ga", 0.2619, 0.86, 0.6807], ["O", 0.3598, 0.9227, 0.7141], ["O", 0.2878, 0.6254, 0.9601], ["O", 0.8312, 0.8143, 0.9173], ["N", 0.4611, 0.8814, 0.6701], ["O", 0.6913, 0.972, 0.7075], ["O", 0.9973, 0.9707, 0.9603], ["Ga", 0.6185, 0.0585, 0.6849], ["O", 0.1021, 0.4154, 0.8172], ["Ga", 0.3499, 0.5019, 0.943]]}, "structure_after_r2scan": {"lattice_angstrom": [[9.567, 5.524, 0.0], [-9.567, 5.524, 0.0], [0.0, 0.0, 48.599]], "sites_fractional": [["Ga", 0.0062, 0.5056, 0.5777], ["Ga", 0.1692, 0.8369, 0.5765], ["Ga", 0.0031, 0.0003, 0.578], ["Ga", 0.1665, 0.3411, 0.5747], ["Ga", 0.339, 0.674, 0.5762], ["Ga", 0.3402, 0.172, 0.5752], ["Ga", 0.4937, 0.501, 0.5796], ["Ga", 0.6739, 0.8418, 0.5803], ["Ga", 0.503, 0.0053, 0.5772], ["Ga", 0.6693, 0.3346, 0.5757], ["Ga", 0.8358, 0.6663, 0.5775], ["Ga", 0.8407, 0.1764, 0.5773], ["N", 0.1713, 0.6712, 0.5638], ["N", 0.3371, 0.0036, 0.563], ["N", 0.1685, 0.1698, 0.5653], ["N", 0.3374, 0.5077, 0.563], ["N", 0.5088, 0.8402, 0.5649], ["N", 0.5049, 0.3415, 0.5636], ["N", 0.6668, 0.6697, 0.5668], ["N", 0.8385, 0.0042, 0.5651], ["N", 0.6688, 0.1683, 0.5636], ["N", 0.838, 0.5028, 0.5644], ["N", 0.0001, 0.8345, 0.564], ["N", 0.0029, 0.3421, 0.5622], ["Ga", 0.167, 0.6667, 0.5239], ["Ga", 0.3341, 0.0, 0.5235], ["Ga", 0.1663, 0.1665, 0.5241], ["Ga", 0.3348, 0.5015, 0.5235], ["Ga", 0.502, 0.8346, 0.5243], ["Ga", 0.5011, 0.3353, 0.5238], ["Ga", 0.6661, 0.6671, 0.5253], ["Ga", 0.8336, 0.0002, 0.5246], ["Ga", 0.6668, 0.1665, 0.5238], ["Ga", 0.8346, 0.5006, 0.524], ["Ga", 0.9999, 0.8335, 0.524], ["Ga", 0.9999, 0.3347, 0.5232], ["N", 0.0, 0.5, 0.5107], ["N", 0.1667, 0.8333, 0.5107], ["N", 0.0, 0.0, 0.5107], ["N", 0.1667, 0.3333, 0.5107], ["N", 0.3333, 0.6667, 0.5107], ["N", 0.3333, 0.1667, 0.5107], ["N", 0.5, 0.5, 0.5107], ["N", 0.6667, 0.8333, 0.5107], ["N", 0.5, 0.0, 0.5107], ["N", 0.6667, 0.3333, 0.5107], ["N", 0.8333, 0.6667, 0.5107], ["N", 0.8333, 0.1667, 0.5107], ["Ga", 0.0, 0.5, 0.4704], ["Ga", 0.1667, 0.8333, 0.4704], ["Ga", 0.0, 0.0, 0.4704], ["Ga", 0.1667, 0.3333, 0.4704], ["Ga", 0.3333, 0.6667, 0.4704], ["Ga", 0.3333, 0.1667, 0.4704], ["Ga", 0.5, 0.5, 0.4704], ["Ga", 0.6667, 0.8333, 0.4704], ["Ga", 0.5, 0.0, 0.4704], ["Ga", 0.6667, 0.3333, 0.4704], ["Ga", 0.8333, 0.6667, 0.4704], ["Ga", 0.8333, 0.1667, 0.4704], ["N", 0.1667, 0.6667, 0.4573], ["N", 0.3333, 1.0, 0.4573], ["N", 0.1667, 0.1667, 0.4573], ["N", 0.3333, 0.5, 0.4573], ["N", 0.5, 0.8333, 0.4573], ["N", 0.5, 0.3333, 0.4573], ["N", 0.6667, 0.6667, 0.4573], ["N", 0.8333, 1.0, 0.4573], ["N", 0.6667, 0.1667, 0.4573], ["N", 0.8333, 0.5, 0.4573], ["N", 0.0, 0.8333, 0.4573], ["N", 1.0, 0.3333, 0.4573], ["Ga", 0.1667, 0.6667, 0.417], ["Ga", 0.3333, 1.0, 0.417], ["Ga", 0.1667, 0.1667, 0.417], ["Ga", 0.3333, 0.5, 0.417], ["Ga", 0.5, 0.8333, 0.417], ["Ga", 0.5, 0.3333, 0.417], ["Ga", 0.6667, 0.6667, 0.417], ["Ga", 0.8333, 1.0, 0.417], ["Ga", 0.6667, 0.1667, 0.417], ["Ga", 0.8333, 0.5, 0.417], ["Ga", 0.0, 0.8333, 0.417], ["Ga", 1.0, 0.3333, 0.417], ["N", 0.0, 0.5, 0.4038], ["N", 0.1667, 0.8333, 0.4038], ["N", 0.0, 0.0, 0.4038], ["N", 0.1667, 0.3333, 0.4038], ["N", 0.3333, 0.6667, 0.4038], ["N", 0.3333, 0.1667, 0.4038], ["N", 0.5, 0.5, 0.4038], ["N", 0.6667, 0.8333, 0.4038], ["N", 0.5, 0.0, 0.4038], ["N", 0.6667, 0.3333, 0.4038], ["N", 0.8333, 0.6667, 0.4038], ["N", 0.8333, 0.1667, 0.4038], ["Ga", 0.0, 0.5, 0.3636], ["Ga", 0.1667, 0.8333, 0.3636], ["Ga", 0.0, 0.0, 0.3636], ["Ga", 0.1667, 0.3333, 0.3636], ["Ga", 0.3333, 0.6667, 0.3636], ["Ga", 0.3333, 0.1667, 0.3636], ["Ga", 0.5, 0.5, 0.3636], ["Ga", 0.6667, 0.8333, 0.3636], ["Ga", 0.5, 0.0, 0.3636], ["Ga", 0.6667, 0.3333, 0.3636], ["Ga", 0.8333, 0.6667, 0.3636], ["Ga", 0.8333, 0.1667, 0.3636], ["N", 0.1667, 0.6667, 0.3504], ["N", 0.3333, 1.0, 0.3504], ["N", 0.1667, 0.1667, 0.3504], ["N", 0.3333, 0.5, 0.3504], ["N", 0.5, 0.8333, 0.3504], ["N", 0.5, 0.3333, 0.3504], ["N", 0.6667, 0.6667, 0.3504], ["N", 0.8333, 1.0, 0.3504], ["N", 0.6667, 0.1667, 0.3504], ["N", 0.8333, 0.5, 0.3504], ["N", 0.0, 0.8333, 0.3504], ["N", 1.0, 0.3333, 0.3504], ["H", 0.3333, 1.0, 0.3294], ["H", 0.1667, 0.1667, 0.3294], ["H", 0.3333, 0.5, 0.3294], ["H", 0.5, 0.8333, 0.3294], ["H", 0.6667, 0.6667, 0.3294], ["H", 0.6667, 0.1667, 0.3294], ["H", 0.8333, 0.5, 0.3294], ["H", 0.0, 0.8333, 0.3294], ["H", 1.0, 0.3333, 0.3294], ["Ga", 0.9915, 0.4922, 0.9996], ["Ga", 0.1653, 0.8314, 0.0014], ["Ga", 0.9962, 0.9916, 0.9992], ["Ga", 0.1641, 0.3289, 0.0023], ["Ga", 0.322, 0.6573, 0.9987], ["Ga", 0.3312, 0.1658, 0.0009], ["Ga", 0.4982, 0.4982, 0.0015], ["Ga", 0.6666, 0.8299, 0.9996], ["Ga", 0.4966, 0.9934, 0.9969], ["Ga", 0.6631, 0.3259, 0.9992], ["Ga", 0.8291, 0.6611, 0.0005], ["Ga", 0.8322, 0.1631, 0.002], ["N", 0.1609, 0.6619, 0.0131], ["N", 0.3351, 0.999, 0.0128], ["N", 0.1615, 0.1593, 0.0134], ["N", 0.3302, 0.4976, 0.0138], ["N", 0.4945, 0.826, 0.011], ["N", 0.4989, 0.3307, 0.0131], ["N", 0.6657, 0.6652, 0.0137], ["N", 0.8327, 0.9954, 0.0133], ["N", 0.6613, 0.1581, 0.0128], ["N", 0.8265, 0.4941, 0.0134], ["N", 0.9967, 0.828, 0.0135], ["N", 0.9979, 0.3298, 0.0144], ["Ga", 0.1659, 0.6656, 0.0532], ["Ga", 0.3346, 0.0001, 0.0531], ["Ga", 0.1657, 0.1652, 0.0535], ["Ga", 0.3332, 0.5005, 0.0536], ["Ga", 0.4991, 0.8327, 0.0523], ["Ga", 0.5005, 0.3331, 0.0533], ["Ga", 0.6671, 0.667, 0.0535], ["Ga", 0.8337, 0.9992, 0.0534], ["Ga", 0.6652, 0.1652, 0.053], ["Ga", 0.8324, 0.4992, 0.0532], ["Ga", 0.9994, 0.8327, 0.0535], ["Ga", 0.9998, 0.3334, 0.0539], ["N", 0.0, 0.5, 0.0666], ["N", 0.1667, 0.8333, 0.0666], ["N", 0.0, 0.0, 0.0666], ["N", 0.1667, 0.3333, 0.0666], ["N", 0.3333, 0.6667, 0.0666], ["N", 0.3333, 0.1667, 0.0666], ["N", 0.5, 0.5, 0.0666], ["N", 0.6667, 0.8333, 0.0666], ["N", 0.5, 0.0, 0.0666], ["N", 0.6667, 0.3333, 0.0666], ["N", 0.8333, 0.6667, 0.0666], ["N", 0.8333, 0.1667, 0.0666], ["Ga", 0.0, 0.5, 0.1069], ["Ga", 0.1667, 0.8333, 0.1069], ["Ga", 0.0, 0.0, 0.1069], ["Ga", 0.1667, 0.3333, 0.1069], ["Ga", 0.3333, 0.6667, 0.1069], ["Ga", 0.3333, 0.1667, 0.1069], ["Ga", 0.5, 0.5, 0.1069], ["Ga", 0.6667, 0.8333, 0.1069], ["Ga", 0.5, 0.0, 0.1069], ["Ga", 0.6667, 0.3333, 0.1069], ["Ga", 0.8333, 0.6667, 0.1069], ["Ga", 0.8333, 0.1667, 0.1069], ["N", 0.1667, 0.6667, 0.1201], ["N", 0.3333, 1.0, 0.1201], ["N", 0.1667, 0.1667, 0.1201], ["N", 0.3333, 0.5, 0.1201], ["N", 0.5, 0.8333, 0.1201], ["N", 0.5, 0.3333, 0.1201], ["N", 0.6667, 0.6667, 0.1201], ["N", 0.8333, 1.0, 0.1201], ["N", 0.6667, 0.1667, 0.1201], ["N", 0.8333, 0.5, 0.1201], ["N", 0.0, 0.8333, 0.1201], ["N", 1.0, 0.3333, 0.1201], ["Ga", 0.1667, 0.6667, 0.1603], ["Ga", 0.3333, 1.0, 0.1603], ["Ga", 0.1667, 0.1667, 0.1603], ["Ga", 0.3333, 0.5, 0.1603], ["Ga", 0.5, 0.8333, 0.1603], ["Ga", 0.5, 0.3333, 0.1603], ["Ga", 0.6667, 0.6667, 0.1603], ["Ga", 0.8333, 1.0, 0.1603], ["Ga", 0.6667, 0.1667, 0.1603], ["Ga", 0.8333, 0.5, 0.1603], ["Ga", 0.0, 0.8333, 0.1603], ["Ga", 1.0, 0.3333, 0.1603], ["N", 0.0, 0.5, 0.1735], ["N", 0.1667, 0.8333, 0.1735], ["N", 0.0, 0.0, 0.1735], ["N", 0.1667, 0.3333, 0.1735], ["N", 0.3333, 0.6667, 0.1735], ["N", 0.3333, 0.1667, 0.1735], ["N", 0.5, 0.5, 0.1735], ["N", 0.6667, 0.8333, 0.1735], ["N", 0.5, 0.0, 0.1735], ["N", 0.6667, 0.3333, 0.1735], ["N", 0.8333, 0.6667, 0.1735], ["N", 0.8333, 0.1667, 0.1735], ["Ga", 0.0, 0.5, 0.2138], ["Ga", 0.1667, 0.8333, 0.2138], ["Ga", 0.0, 0.0, 0.2138], ["Ga", 0.1667, 0.3333, 0.2138], ["Ga", 0.3333, 0.6667, 0.2138], ["Ga", 0.3333, 0.1667, 0.2138], ["Ga", 0.5, 0.5, 0.2138], ["Ga", 0.6667, 0.8333, 0.2138], ["Ga", 0.5, 0.0, 0.2138], ["Ga", 0.6667, 0.3333, 0.2138], ["Ga", 0.8333, 0.6667, 0.2138], ["Ga", 0.8333, 0.1667, 0.2138], ["N", 0.1667, 0.6667, 0.2269], ["N", 0.3333, 1.0, 0.2269], ["N", 0.1667, 0.1667, 0.2269], ["N", 0.3333, 0.5, 0.2269], ["N", 0.5, 0.8333, 0.2269], ["N", 0.5, 0.3333, 0.2269], ["N", 0.6667, 0.6667, 0.2269], ["N", 0.8333, 1.0, 0.2269], ["N", 0.6667, 0.1667, 0.2269], ["N", 0.8333, 0.5, 0.2269], ["N", 0.0, 0.8333, 0.2269], ["N", 1.0, 0.3333, 0.2269], ["H", 0.3333, 1.0, 0.2479], ["H", 0.1667, 0.1667, 0.2479], ["H", 0.3333, 0.5, 0.2479], ["H", 0.5, 0.8333, 0.2479], ["H", 0.6667, 0.6667, 0.2479], ["H", 0.6667, 0.1667, 0.2479], ["H", 0.8333, 0.5, 0.2479], ["H", 0.0, 0.8333, 0.2479], ["H", 1.0, 0.3333, 0.2479], ["Si", 0.8806, 0.7168, 0.6992], ["O", 0.3104, 0.515, 0.8686], ["N", 0.1574, 0.4106, 0.7516], ["Si", 0.3602, 0.8555, 0.861], ["O", 0.7406, 0.1399, 0.6595], ["O", 0.6659, 0.3309, 0.6139], ["N", 0.45, 0.4582, 0.6179], ["Ga", 0.3255, 0.0006, 0.6285], ["O", 0.032, 0.7625, 0.7125], ["N", 0.791, 0.0771, 0.8228], ["Ga", 0.517, 0.3401, 0.6285], ["O", 0.8909, 0.7404, 0.6655], ["O", 0.8267, 0.6628, 0.9619], ["O", 0.893, 0.7138, 0.8719], ["Ga", 0.846, 0.9873, 0.9363], ["Ga", 0.5167, 0.7233, 0.7755], ["Ga", 0.2422, 0.6094, 0.7476], ["N", 0.0175, 0.6725, 0.9214], ["Ga", 0.7907, 0.505, 0.7478], ["Si", 0.6152, 0.2173, 0.775], ["Ga", 0.4105, 0.898, 0.7658], ["O", 0.7971, 0.7856, 0.8106], ["N", 0.3134, 0.3459, 0.9186], ["O", 0.0157, 0.1141, 0.7242], ["Ga", 0.998, 0.8085, 0.9428], ["Ga", 0.4714, 0.6671, 0.8852], ["O", 0.8411, 0.667, 0.6162], ["Ga", 0.958, 0.3312, 0.7574], ["Ga", 0.0978, 0.0507, 0.6486], ["Ga", 0.2327, 0.1841, 0.8294], ["O", 0.5982, 0.2027, 0.7027], ["Si", 0.7907, 0.7634, 0.7779], ["O", 0.3358, 0.6073, 0.7838], ["O", 0.0067, 0.1562, 0.9253], ["O", 0.1939, 0.0151, 0.9205], ["O", 0.8157, 0.8131, 0.7108], ["N", 0.9705, 0.4643, 0.9616], ["O", 0.6601, 0.4958, 0.9233], ["Ga", 0.2188, 0.3338, 0.8842], ["Ga", 0.4637, 0.8013, 0.7054], ["O", 0.1755, 0.8526, 0.6134], ["O", 0.4173, 0.8022, 0.8865], ["Ga", 0.8217, 0.8042, 0.6339], ["O", 0.3716, 0.1703, 0.6128], ["N", 0.8707, 0.2108, 0.6142], ["O", 0.1673, 0.3257, 0.9641], ["O", 0.4499, 0.7809, 0.7435], ["Ga", 0.6564, 0.6547, 0.9407], ["N", 0.4916, 0.991, 0.9554], ["O", 0.883, 0.6911, 0.7651], ["Ga", 0.5067, 0.8489, 0.6343], ["O", 0.0425, 0.5459, 0.8684], ["N", 0.2455, 0.0216, 0.6635], ["Ga", 0.9539, 0.3744, 0.8888], ["O", 0.6847, 0.8368, 0.9614], ["O", 0.7553, 0.2558, 0.8605], ["Ga", 0.6484, 0.2379, 0.8893], ["O", 0.022, 0.5386, 0.6162], ["O", 0.5124, 0.3331, 0.6668], ["O", 0.2751, 0.5119, 0.6541], ["N", 0.8305, 0.4401, 0.6616], ["O", 0.8376, 0.9243, 0.7667], ["O", 0.2645, 0.6363, 0.708], ["Ga", 0.023, 0.0662, 0.7626], ["O", 0.5628, 0.9044, 0.7872], ["N", 0.4474, 0.0854, 0.7626], ["N", 0.7424, 0.553, 0.7115], ["O", 0.6958, 0.0065, 0.9214], ["O", 0.1051, 0.4459, 0.917], ["Ga", 0.8014, 0.3027, 0.6359], ["O", 0.9834, 0.9744, 0.6176], ["Ga", 0.2876, 0.094, 0.778], ["Ga", 0.1199, 0.6003, 0.9399], ["Ga", 0.0427, 0.7042, 0.8833], ["O", 0.0401, 0.2902, 0.8687], ["O", 0.3197, 0.1613, 0.9626], ["Ga", 0.8144, 0.4672, 0.9396], ["O", 0.2915, 0.0752, 0.8141], ["O", 0.3079, 0.3595, 0.8159], ["O", 0.231, 0.8814, 0.8739], ["Ga", 0.1906, 0.6078, 0.6352], ["Ga", 0.4333, 0.1086, 0.724], ["N", 0.6882, 0.8643, 0.6231], ["Ga", 0.5373, 0.8518, 0.9363], ["Ga", 0.4848, 0.3443, 0.9185], ["N", 0.4727, 0.1836, 0.9023], ["O", 0.6672, 0.3067, 0.9615], ["O", 0.6203, 0.2118, 0.8073], ["O", 0.4823, 0.0066, 0.8511], ["Ga", 0.8594, 0.9469, 0.8317], ["O", 0.2194, 0.213, 0.7661], ["O", 0.941, 0.4808, 0.749], ["O", 0.8373, 0.1588, 0.9637], ["O", 0.0395, 0.1021, 0.8223], ["Ga", 0.6851, 0.3907, 0.6861], ["Ga", 0.9395, 0.612, 0.6438], ["Ga", 0.6381, 0.6501, 0.724], ["O", 0.9521, 0.183, 0.7758], ["O", 0.2809, 0.3558, 0.6989], ["Ga", 0.2003, 0.2784, 0.7317], ["Ga", 0.8604, 0.9989, 0.703], ["Ga", 0.7598, 0.0512, 0.7839], ["O", 0.7339, 0.1828, 0.762], ["O", 0.2901, 0.7335, 0.838], ["Ga", 0.3307, 0.222, 0.6805], ["N", 0.4972, 0.6703, 0.9238], ["O", 0.6339, 0.3591, 0.7613], ["Ga", 0.1855, 0.5475, 0.8464], ["Ga", 0.6858, 0.1561, 0.9429], ["O", 0.1327, 0.6958, 0.6604], ["O", 0.6385, 0.6896, 0.8734], ["O", 0.1703, 0.8485, 0.9634], ["O", 0.1133, 0.9543, 0.7634], ["Ga", 0.1762, 0.1724, 0.9394], ["Ga", 0.9791, 0.2314, 0.8315], ["Si", 0.2885, 0.4004, 0.632], ["O", 0.8662, 0.9359, 0.8683], ["O", 0.2277, 0.2493, 0.6491], ["N", 0.7987, 0.3155, 0.9149], ["O", 0.4979, 0.5158, 0.9642], ["Ga", 0.0037, 0.3122, 0.946], ["O", 0.5131, 0.6537, 0.6994], ["O", 0.4864, 0.9916, 0.6161], ["O", 0.1721, 0.387, 0.6108], ["O", 0.3195, 0.1761, 0.717], ["O", 0.2144, 0.7562, 0.7618], ["O", 0.3533, 0.7014, 0.6148], ["N", 0.632, 0.6607, 0.7624], ["O", 0.9245, 0.0216, 0.6655], ["Ga", 0.071, 0.784, 0.7504], ["O", 0.2423, 0.1867, 0.8678], ["Ga", 0.8204, 0.0598, 0.6366], ["Ga", 0.6512, 0.1177, 0.8349], ["Ga", 0.2905, 0.0682, 0.8865], ["Si", 0.8017, 0.7826, 0.8819], ["Ga", 0.3224, 0.5288, 0.6909], ["Ga", 0.3258, 0.0077, 0.9466], ["Ga", 0.2272, 0.414, 0.7907], ["Ga", 0.2534, 0.8604, 0.6804], ["O", 0.3509, 0.9227, 0.7137], ["O", 0.284, 0.6265, 0.9601], ["O", 0.8228, 0.8135, 0.917], ["N", 0.4526, 0.8805, 0.6699], ["O", 0.681, 0.9698, 0.7072], ["O", 0.9911, 0.9689, 0.9603], ["Ga", 0.6091, 0.0576, 0.6849], ["O", 0.0908, 0.4151, 0.8173], ["Ga", 0.3476, 0.5064, 0.9424]]}, "definitions": "The barrier for holes is the channel's valence edge less the insulator's, and that for electrons is the insulator's conduction edge less the channel's. By our own rule, the glass's valence edge passes over one filled level for every 20 anions, which in oxides usually puts it 0.2 to 0.7 eV under the highest, and with nitrogen can put it further. Its conduction edge passes over up to as many empty levels that are spread over fewer than ten atoms.", "notes_on_the_results": {"known_limit": "Against 12 measured cases on GaN and SiC, ten of this method's conduction edges were within about 0.8 eV, as often high as low. MgO's was about 3 eV too low, and that of an oxide of Al and Ti 1.5 eV too high. So a change in the barrier for electrons between insulators was no better than predicting none. "}, "run_times": ["r²SCAN and HSE06 on the channel's crystal (4 atoms): 11 s on 16 vCPUs (Intel Xeon).", "melt, quench and vibrations of the glass with PET-MAD, 6 runs (125 atoms): 1,609 to 3,774 s each on 4 vCPUs (AMD EPYC, Intel Xeon).", "r²SCAN relaxation of the glass in the DFT code, 6 runs (125 atoms): 182 to 498 s each on 16 vCPUs (AMD EPYC, Intel Xeon).", "levels of the glass in the DFT code, once with HSE06 and twice with dielectric-dependent PBE0, 6 runs (125 atoms): 555 to 906 s each on 16 vCPUs (AMD EPYC, Intel Xeon).", "melt and quench of the insulator on the channel with PET-MAD, 10 runs (316 atoms): 1,056 to 1,974 s each on 16 vCPUs (AMD EPYC, Intel Xeon).", "r²SCAN relaxation of the stack in the DFT code, 10 runs (406 atoms): 410 to 877 s each on 16 vCPUs (AMD EPYC, Intel Xeon)."]}